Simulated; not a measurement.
{"formula": "Pd6CuZn2", "space_group": "P4_2/mnm", "property": "plasma frequency and Fermi velocity", "method": {"name": "r²SCAN", "program": "The DFT code and BoltzTraP2 26.3.1", "known_error": "In our tests on 28 metals, its plasma frequencies missed the measured ones by 13% in the median and were mostly too high, most of all in the magnets Fe and FeSn, at 1.7 and 2.6 times the measured."}, "notes": ["BoltzTraP2 interpolated the bands from 1395 irreducible k-points. The sums over the Fermi surface are at 300 K, without spin–orbit coupling. The plasma frequency is Drude's, unscreened. All electrons are taken to have one mean free path λ, which isn't calculated. Correlations that make electrons heavier are left out."], "structure": {"cell": {"a": 7.914, "c": 4.064}, "sites": [["Pd", "4f", 0.3653, 0.3653, 0], ["Pd", "8i", 0.0221, 0.3257, 0], ["Cu", "2a", 0, 0, 0], ["Zn", "4g", 0.3074, 0.6926, 0]], "relaxed_in": "r²SCAN", "starting_structure": "a calculated one from the Open Quantum Materials Database"}, "values": {"plasma_frequency_eV": 4.19, "rms_fermi_velocity_1e5_m_per_s": 7.15, "resistivity_times_mean_free_path_1e-16_ohm_m2": 20.5, "lowest_plasma_frequency_eV": 2.96, "highest_plasma_frequency_eV": 4.69, "resistivity_times_mean_free_path_along_best_axis_1e-16_ohm_m2": 16.5, "resistivity_times_mean_free_path_along_worst_axis_1e-16_ohm_m2": 39.9}, "ground_state": {"method": "r²SCAN", "program": "dft", "energy_above_hull_meV_per_atom": 0, "magnetic_order": "none"}, "notes_on_the_results": {"notes": ["The plasma frequency is 4.69 eV in the ab plane and 2.96 along c, with a root mean square of 4.19. On their own k-mesh, these sums have 0.19 states per eV and atom at the Fermi level.", "The resistivity times λ is 16.5 × 10⁻¹⁶ Ω m² in the ab plane and 39.9 along c, with a harmonic mean of 20.5."]}, "run_times": {"this_property": ["r²SCAN single point with band energies, 11 runs (18 atoms, 180 k-points): from 7 s (bands at 42 k-points) to 89 s (bands at 320 k-points) on 16 vCPUs, summing to 7.4 min.", "BoltzTraP2, band interpolation and Boltzmann transport, 5 runs (18 atoms): from 8 s (10 bands, 90 irreducible k-points) to 20 s (12 bands, 1,395 irreducible k-points) on 4 vCPUs, summing to 61 s.", "Together these used 2.0 vCPU-hours."]}}